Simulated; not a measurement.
{"formula": "WS2", "space_group": "P6_3/mmc", "property": "a dopant's or impurity's charge states, levels and formation energy", "of": {"defect": "Bi on W's site"}, "series": ["Guests on W's site in WS2 (P6_3/mmc)", "Bi on W's site in different crystals"], "results": {"r²SCAN+rVV10": {"method": {"name": "r²SCAN+rVV10 supercell at one k-point, searched from several starting structures in PBEsol, corrected for its size, and set against HSE06's band edges, with the energies of the states that are stable or nearly so from a larger supercell of 114 atoms at four k-points", "program": "VASP 6.6.1 for the supercells and the alignment of the band edges, and our DFT code for the host's permittivities, gap in HSE06 and competing phases, with our own scripts for the search, the relaxations and the size correction", "known_error": "As it's run here, 16 levels of single donors were 0.12 eV from measured ones on average, or 39% of their mean depth. It gave no value for 4 more, which may be the harder ones. The tests of the method as it's run here weren't blind: the calculation, and our rules for which values count, were refined after results on those cases had been seen, though nothing was fitted to them. With earlier builds and no larger supercell, a blind test missed our pass mark on 20 donors, whose depths were 0.15 eV from measured ones on average (75% of the mean depth). Formation energies were checked only for 8 interstitial 3d metals in Si, and were 0.43 eV (16%) from measured ones on average, and mostly too low.", "formation_energies": "They are VASP's, all raised by 0.01 eV, which is our DFT code's difference from it on single points at a charge of −1, each with its own elements. That is because VASP's PAW files here are lighter."}, "values": {"host_band_gap_in_HSE06_eV": 1.58, "stable_charges": [0, -1, -2], "transition_levels": [{"charges": "0/-1", "above_valence_band_eV": 0.3, "below_conduction_band_eV": 1.28}, {"charges": "-1/-2", "above_valence_band_eV": 1.16, "below_conduction_band_eV": 0.42}], "formation_energy_with_fermi_level_at_valence_band_top_eV": {"+1": 4.87, "0": 4.83, "-1": 5.13, "-2": 6.28, "-3": 7.89}, "formation_energy_with_fermi_level_in_mid_gap_eV": 4.34, "growth_for_these_energies": {"favours_the_defect": "most", "chemical_potentials_from_elements_at_0_K_eV": {"Bi": -1.13, "W": -2.74}, "in_equilibrium_with": ["elemental S", "solid Bi₂S₃ from the Materials Project"]}, "unpaired_electrons": {"0": 1, "-1": null, "-2": 1}, "capture_of_a_carrier": {"check_of_the_relaxation_energy": {"method": "r²SCAN+rVV10 in VASP, on its own structures, corrected for each cell's size", "in_the_first_supercell_at_one_k_point_eV": 0.05, "in_114_atoms_with_four_k_points_eV": 0.05}, "charge_before": -2, "captures": "hole", "zero_phonon_line_eV": 1.16, "relaxation_energy_eV": 0.05, "mean_phonon_energy_meV": null, "huang_rhys_factor": null, "classical_barrier_to_nonradiative_capture_eV": null, "emission_peak_if_radiative_eV": 1.11, "emission_width_at_300_K_eV": 0.12}}, "bader_charges": {"method": "Bader's partition of r²SCAN+rVV10's density in our DFT code, on VASP's structures and spins, in units of e. They are usually much smaller than formal charges.", "by_the_cell's_charge": {"0": {"guest": 1.29, "atom_that_it_replaces": 1.46, "nearest_neighbours": [{"element": "W", "count": 2, "mean_charge": 1.43, "in_the_perfect_crystal": 1.46}, {"element": "S", "count": 6, "mean_charge": -0.72, "in_the_perfect_crystal": -0.73}]}, "−1": {"guest": 1.24, "atom_that_it_replaces": 1.46, "nearest_neighbours": [{"element": "W", "count": 2, "mean_charge": 1.42, "in_the_perfect_crystal": 1.46}, {"element": "S", "count": 6, "mean_charge": -0.76, "in_the_perfect_crystal": -0.73}]}, "−2": {"guest": 1.23, "atom_that_it_replaces": 1.46, "nearest_neighbours": [{"element": "W", "count": 1, "mean_charge": 1.39, "in_the_perfect_crystal": 1.46}, {"element": "S", "count": 6, "mean_charge": -0.8, "in_the_perfect_crystal": -0.73}]}}}, "second_code": {"method": "Our DFT code repeated the stable states in r²SCAN+rVV10 as single points on VASP's structures and spins, with its own PAW files and its own energies of the elements. It then searched each for a lower electronic state, with the spin free and the atoms held. The structures, the band edges, any change in a larger supercell and any hydrogen-like estimate are taken from the first calculation, so those aren't checked.", "levels_above_valence_band": {"(0/−1)": {"VASP_eV": 0.3, "dft_eV": 0.29, "difference_as_percent_of_the_gap": -0.4}, "(−1/−2)": {"VASP_eV": 1.16, "dft_eV": 1.14, "difference_as_percent_of_the_gap": -1.0}}, "formation_energy_from_the_elements_in_mid_gap": {"VASP_eV": 5.93, "dft_eV": 5.95, "difference_as_percent": 0.3}, "search_by_charge": {"0": "It found no state more than 0.05 eV lower.", "−1": "It found no state more than 0.05 eV lower.", "−2": "It found no state more than 0.05 eV lower."}}, "g0w0": {"method": "Our DFT code ran G₀W₀ from r²SCAN, without spin–orbit coupling, on the host's own cell, with a k-mesh of 5×5×2, and on the defect's closed shells, with the supercell's 54 sites and one k-point. A closed shell's quasiparticle gives the level with the atoms held, and our own code corrects that for the cell's size, taking its charge as a point. It also adds the change that treating the layers as dielectric slabs makes to r²SCAN+rVV10's level in that cell. VASP's energy of the relaxation that follows is added where an electron leaves, and subtracted where one arrives. A level that takes several electrons at once is the mean of its steps. These levels weren't converged in the cell's size or checked against measurements, and a d or f level can depend strongly on the functional from which G₀W₀ starts.", "host's_gap_eV": 1.58, "levels": {"(0/−1)": {"r²SCAN+rVV10's_level_as_percent_of_HSE06's_gap": 19, "G₀W₀'s_level_above_its_valence_band_eV": 0.34, "as_percent_of_its_gap": 21, "steps": [{"from_charge": -1, "to_charge": 0, "G₀W₀'s_level_with_the_atoms_held_eV": 0.42, "r²SCAN+rVV10's_relaxation_energy_eV": 0.05, "change_in_a_larger_supercell_eV": -0.14}]}, "(−1/−2)": {"r²SCAN+rVV10's_level_as_percent_of_HSE06's_gap": 73, "G₀W₀'s_level_above_its_valence_band_eV": 1.15, "as_percent_of_its_gap": 72, "steps": [{"from_charge": -1, "to_charge": -2, "G₀W₀'s_level_with_the_atoms_held_eV": 1.11, "r²SCAN+rVV10's_relaxation_energy_eV": 0.06, "change_in_a_larger_supercell_eV": 0.1}]}}}}, "HSE06": {"method": {"name": "HSE06 supercell at one k-point, with the atoms relaxed from where r²SCAN+rVV10 left them after a search in PBEsol, and corrected for its size, with r²SCAN+rVV10's changes of energy in a larger supercell of 114 atoms at four k-points", "program": "Our DFT code, after the semilocal runs in VASP 6.6.1, with our own scripts for the search, the relaxations and the size correction", "known_error": "As it's run here, 19 levels of single donors were 0.10 eV from measured ones on average, or 32% of their mean depth. It gave no value for 1 more, which may be the harder ones. The tests of the method as it's run here weren't blind: the calculation, and our rules for which values count, were refined after results on those cases had been seen, though nothing was fitted to them. With an earlier build of VASP, no larger supercell and the atoms held, a blind test missed our pass mark on 20 donors, whose depths were 0.13 eV from measured ones on average (59% of the mean depth)."}, "values": {"host_band_gap_eV": 1.59, "stable_charges": [0, -1, -2, -3], "transition_levels": [{"charges": "0/-1", "above_valence_band_eV": 0.18, "below_conduction_band_eV": 1.41}, {"charges": "-1/-2", "above_valence_band_eV": 1.07, "below_conduction_band_eV": 0.52}, {"charges": "-2/-3", "above_valence_band_eV": 1.51, "below_conduction_band_eV": 0.08}], "capture_of_a_carrier": {"check_of_the_relaxation_energy": {"method": "r²SCAN+rVV10 in VASP, on its own structures, corrected for each cell's size", "in_the_first_supercell_at_one_k_point_eV": 0.05, "in_114_atoms_with_four_k_points_eV": 0.05}, "charge_before": -2, "captures": "hole", "zero_phonon_line_eV": 1.07, "relaxation_energy_eV": 0.07, "mean_phonon_energy_meV": null, "huang_rhys_factor": null, "classical_barrier_to_nonradiative_capture_eV": null, "emission_peak_if_radiative_eV": 1.0, "emission_width_at_300_K_eV": 0.14}}}, "DD-RSH-CAM": {"method": {"name": "DD-RSH-CAM supercell at one k-point, with the atoms relaxed from where r²SCAN+rVV10 left them after a search in PBEsol, and corrected for its size, with r²SCAN+rVV10's changes of energy in a larger supercell of 114 atoms at four k-points", "program": "Our DFT code, after the semilocal runs in VASP 6.6.1, with our own scripts for the search, the relaxations and the size correction", "known_error": "As it's run here, 20 levels of single donors were 0.15 eV from measured ones on average, or 50% of their mean depth, and mostly too deep. The tests of the method as it's run here weren't blind: the calculation, and our rules for which values count, were refined after results on those cases had been seen, though nothing was fitted to them. With an earlier build of VASP, no larger supercell and the atoms held, a blind test missed our pass mark on 17 donors, whose depths were 0.19 eV from measured ones on average (79% of the mean depth)."}, "values": {"host_band_gap_eV": 1.62, "stable_charges": [0, -1, -2, -3], "transition_levels": [{"charges": "0/-1", "above_valence_band_eV": 0.24, "below_conduction_band_eV": 1.37}, {"charges": "-1/-2", "above_valence_band_eV": 1.12, "below_conduction_band_eV": 0.5}, {"charges": "-2/-3", "above_valence_band_eV": 1.56, "below_conduction_band_eV": 0.06}], "capture_of_a_carrier": {"check_of_the_relaxation_energy": {"method": "r²SCAN+rVV10 in VASP, on its own structures, corrected for each cell's size", "in_the_first_supercell_at_one_k_point_eV": 0.05, "in_114_atoms_with_four_k_points_eV": 0.05}, "charge_before": -2, "captures": "hole", "zero_phonon_line_eV": 1.12, "relaxation_energy_eV": 0.06, "mean_phonon_energy_meV": null, "huang_rhys_factor": null, "classical_barrier_to_nonradiative_capture_eV": null, "emission_peak_if_radiative_eV": 1.06, "emission_width_at_300_K_eV": 0.13}}}}, "agreement": "The functionals r²SCAN+rVV10, HSE06 and DD-RSH-CAM agree that this defect can turn negative (an acceptor level), but not on its charges: in r²SCAN+rVV10 it is stable at a charge of 0, −1 and −2; in HSE06 and DD-RSH-CAM at 0, −1, −2 and −3. A level counts here however deep it is, and needn't dope the crystal. Of the levels that can be compared, (0/−1) differs most: r²SCAN+rVV10, HSE06 and DD-RSH-CAM put it 19%, 11% and 15% of the way up their gaps, and differ by 8% of the gap. These results aren't independent: the hybrids start from r²SCAN+rVV10's structures and spins, or from each other's, and try no other charge, and r²SCAN+rVV10 takes HSE06's band edges.", "formation_energy_from_the_elements_in_mid_gap": {"about": "The guest comes from its element at 0 K, and any atom that it replaces returns to its own, so no compound limits their chemical potentials. The Fermi level is in the middle of HSE06's gap, and each method has its own lowest charge there. The elements have r²SCAN's structures and magnetic orders in each method, but for weak moments and moves worth under 0.05 eV, and any change that r²SCAN found in a larger supercell is added in each. Unless it's noted otherwise, the r²SCAN and rev-vdW-DF2 values are VASP's, shifted by our DFT code's difference from it on single points in r²SCAN. The HSE06 value comes from the same code and supercells as its levels, with no dispersion forces. The rev-vdW-DF2 value comes from single points in VASP on r²SCAN's structures and spins, at each charge within 0.5 eV of the lowest in r²SCAN. HSE06's and rev-vdW-DF2's formation energies haven't been checked against measurements. HSE06's value rests on elemental W, and a hybrid is poorly suited to a metal with partly filled d bands.", "r²SCAN+rVV10": {"program": "VASP, shifted towards our DFT code", "charge": -1, "energy_eV": 5.95}, "HSE06": {"program": "our DFT code", "charge": -1, "energy_eV": 6.15, "by_charge_with_fermi_level_at_valence_band_top_eV": {"0": 6.76, "−1": 6.94, "−2": 8.01, "−3": 9.52}}, "rev-vdW-DF2": {"program": "VASP, shifted towards our DFT code", "charge": -1, "energy_eV": 5.64}, "agreement": {"on_the_sign": "they agree", "spread_eV": 0.51, "spread_as_percent_of_the_mean_size": 9}}, "explaining_quantities": {"about": "These are for the first supercell, and the charges that came out stable, except those whose energy is only an estimate. Each functional relaxes from the last one's structure, and stops once it's predicted to gain under 8 meV more (16 in r²SCAN, after its first step), so distances may be a few hundredths of an Å off its own minimum, or still the last one's. One k-point can split bonds that should be equal, by as much as 6% for a soft centre in a narrow gap, and so a splitting of that size doesn't show a real distortion. A guest's move off its site may be false too. Orbitals are Kohn–Sham ones at the supercell's one k-point, which misses the band edges, and count from that functional's own valence-band top with no correction for the cell's charge, so they aren't transition levels. The nearest atoms needn't all be bonded.", "host_band_edges_on_r²SCAN+rVV10's_structure_with_the_mean_potentials_aligned": {"r²SCAN+rVV10": {"valence_band_top_eV": 0.0, "conduction_band_bottom_eV": 1.15}, "HSE06": {"valence_band_top_eV": -0.25, "conduction_band_bottom_eV": 1.33}}, "host_static_permittivity_in_r²SCAN_principal_values": [5.4, 13.3, 13.3], "r²SCAN+rVV10": {"moments_and_shares": "within VASP's atomic spheres", "nearest_atoms_of_the_replaced_atom_Å": {"S": [2.4, 2.4, 2.41, 2.41, 2.41, 2.41]}, "by_charge": {"0": {"nearest_atoms_Å": {"S": [2.59, 2.6, 2.6, 2.6, 2.66, 2.67], "W": [3.15, 3.15]}, "guest_off_its_site_Å": 0.11, "largest_move_of_a_host_atom_Å": 0.26, "the_cell's_moment_μB": 1, "moment_on_the_guest_μB": 0.03, "highest_filled_orbital": {"eV": -0.13, "percent_on_the_guest": 6}, "lowest_empty_orbital": {"eV": 0.08, "percent_on_the_guest": 6}}, "-1": {"is_settled": false, "no_atom_moved_in_this_functional": true, "nearest_atoms_Å": {"S": [2.63, 2.63, 2.63, 2.63, 2.68, 2.68], "W": [3.15, 3.17, 3.24, 3.27]}, "guest_off_its_site_Å": 0.1, "largest_move_of_a_host_atom_Å": 0.28, "the_cell's_moment_μB": 0, "highest_filled_orbital": {"eV": 0.29, "percent_on_the_guest": 7}, "lowest_empty_orbital": {"eV": 0.66, "percent_on_the_guest": 4}}, "-2": {"nearest_atoms_Å": {"S": [2.64, 2.64, 2.65, 2.65, 2.67, 2.67], "W": [3.19, 3.22, 3.22, 3.26, 3.27, 3.29]}, "guest_off_its_site_Å": 0.04, "largest_move_of_a_host_atom_Å": 0.27, "the_cell's_moment_μB": 1, "moment_on_the_guest_μB": 0.01, "highest_filled_orbital": {"eV": 0.76, "percent_on_the_guest": 3}, "lowest_empty_orbital": {"eV": 0.99, "percent_on_the_guest": 3}}}}, "HSE06": {"moments_and_shares": "Hirshfeld's and Voronoi's, in our DFT code", "nearest_atoms_of_the_replaced_atom_Å": {"S": [2.39, 2.39, 2.4, 2.4, 2.4, 2.4]}, "by_charge": {"0": {"nearest_atoms_Å": {"S": [2.58, 2.58, 2.59, 2.59, 2.66, 2.66], "W": [3.13, 3.14]}, "guest_off_its_site_Å": 0.12, "largest_move_of_a_host_atom_Å": 0.26, "the_cell's_moment_μB": 1, "moment_on_the_guest_μB": 0.05, "highest_filled_orbital": {"eV": -0.24, "percent_on_the_guest": 5}, "lowest_empty_orbital": {"eV": 0.41, "percent_on_the_guest": 6}}, "-1": {"nearest_atoms_Å": {"S": [2.6, 2.61, 2.61, 2.61, 2.67, 2.67], "W": [3.14, 3.16, 3.24]}, "guest_off_its_site_Å": 0.1, "largest_move_of_a_host_atom_Å": 0.27, "the_cell's_moment_μB": 0, "highest_filled_orbital": {"eV": 0.28, "percent_on_the_guest": 6}, "lowest_empty_orbital": {"eV": 1.03, "percent_on_the_guest": 4}}, "-2": {"nearest_atoms_Å": {"S": [2.63, 2.63, 2.65, 2.65, 2.66, 2.67], "W": [3.18, 3.21, 3.22, 3.27, 3.28]}, "guest_off_its_site_Å": 0.05, "largest_move_of_a_host_atom_Å": 0.28, "the_cell's_moment_μB": 1, "moment_on_the_guest_μB": 0.04, "highest_filled_orbital": {"eV": 0.82, "percent_on_the_guest": 4}, "lowest_empty_orbital": {"eV": 1.42, "percent_on_the_guest": 4}}, "-3": {"nearest_atoms_Å": {"S": [2.65, 2.65, 2.66, 2.66, 2.66, 2.66], "W": [3.23, 3.23, 3.24, 3.25, 3.25, 3.26]}, "guest_off_its_site_Å": 0.01, "largest_move_of_a_host_atom_Å": 0.28, "the_cell's_moment_μB": 0, "highest_filled_orbital": {"eV": 1.15, "percent_on_the_guest": 4}, "lowest_empty_orbital": {"eV": 1.79, "percent_on_the_guest": 0}}}}, "DD-RSH-CAM": {"moments_and_shares": "Hirshfeld's and Voronoi's, in our DFT code", "nearest_atoms_of_the_replaced_atom_Å": {"S": [2.39, 2.39, 2.4, 2.4, 2.4, 2.4]}, "by_charge": {"0": {"nearest_atoms_Å": {"S": [2.58, 2.58, 2.59, 2.59, 2.65, 2.66], "W": [3.14, 3.15]}, "guest_off_its_site_Å": 0.11, "largest_move_of_a_host_atom_Å": 0.26, "the_cell's_moment_μB": 1, "moment_on_the_guest_μB": 0.05, "highest_filled_orbital": {"eV": -0.18, "percent_on_the_guest": 6}, "lowest_empty_orbital": {"eV": 0.5, "percent_on_the_guest": 6}}, "-1": {"nearest_atoms_Å": {"S": [2.61, 2.61, 2.62, 2.62, 2.66, 2.66], "W": [3.15, 3.16, 3.24]}, "guest_off_its_site_Å": 0.1, "largest_move_of_a_host_atom_Å": 0.27, "the_cell's_moment_μB": 0, "highest_filled_orbital": {"eV": 0.31, "percent_on_the_guest": 6}, "lowest_empty_orbital": {"eV": 1.09, "percent_on_the_guest": 4}}, "-2": {"nearest_atoms_Å": {"S": [2.63, 2.63, 2.65, 2.65, 2.66, 2.67], "W": [3.19, 3.21, 3.22, 3.27, 3.28]}, "guest_off_its_site_Å": 0.05, "largest_move_of_a_host_atom_Å": 0.28, "the_cell's_moment_μB": 1, "moment_on_the_guest_μB": 0.04, "highest_filled_orbital": {"eV": 0.82, "percent_on_the_guest": 4}, "lowest_empty_orbital": {"eV": 1.46, "percent_on_the_guest": 4}}, "-3": {"nearest_atoms_Å": {"S": [2.66, 2.66, 2.66, 2.66, 2.66, 2.66], "W": [3.23, 3.23, 3.24, 3.25, 3.25, 3.26]}, "guest_off_its_site_Å": 0.01, "largest_move_of_a_host_atom_Å": 0.28, "the_cell's_moment_μB": 0, "highest_filled_orbital": {"eV": 1.11, "percent_on_the_guest": 4}, "lowest_empty_orbital": {"eV": 1.88, "percent_on_the_guest": 0}}}}}, "structure": {"host": {"relaxed_in": "r²SCAN+rVV10", "relaxed_by": "our DFT code", "cell": {"a": 3.17, "c": 12.494}, "sites": [["W", "2c", "1/3", "2/3", 0.25], ["S", "4f", "1/3", "2/3", 0.6249]], "starting_structure": "a measured one from the Crystallography Open Database"}, "defect_in_r²SCAN+rVV10": {"supercell_vectors_Å": [[9.511, 0.0, 0.0], [4.756, 8.237, 0.0], [0.0, 0.0, 12.494]], "the_16_nearest_atoms_from_the_guest_by_charge_Å": {"0": [["S", -0.12, 2.01, 1.63], ["S", -0.12, 2.01, -1.64], ["S", 1.69, -1.13, 1.63], ["S", 1.69, -1.12, -1.64], ["S", -1.85, -1.08, 1.59], ["S", -1.84, -1.08, -1.6], ["W", 1.52, 2.75, -0.01], ["W", 3.15, -0.07, -0.01], ["W", -1.67, 2.79, -0.01], ["W", 1.59, -2.86, -0.01], ["W", -3.35, -0.09, -0.01], ["W", -1.76, -2.87, -0.01], ["S", 3.08, 1.77, 1.54], ["S", 3.08, 1.77, -1.56], ["S", -3.24, 1.77, 1.53], ["S", -0.08, -3.7, 1.53]], "-1, not settled": [["S", -0.1, 2.04, 1.65], ["S", -0.1, 2.05, -1.65], ["S", 1.73, -1.13, 1.64], ["S", 1.72, -1.13, -1.64], ["S", -1.85, -1.09, 1.6], ["S", -1.85, -1.09, -1.6], ["W", 1.52, 2.76, 0.0], ["W", 3.17, -0.08, 0.0], ["W", -1.66, 2.78, 0.0], ["W", 1.59, -2.86, 0.0], ["W", -3.33, -0.09, 0.0], ["W", -1.73, -2.86, 0.0], ["S", 3.09, 1.77, 1.55], ["S", 3.09, 1.77, -1.55], ["S", -3.23, 1.78, 1.54], ["S", -3.23, 1.78, -1.54]], "-2": [["S", -0.04, 2.04, 1.67], ["S", -0.04, 2.04, -1.67], ["S", 1.77, -1.09, 1.65], ["S", 1.76, -1.08, -1.66], ["S", -1.81, -1.07, 1.65], ["S", -1.8, -1.07, -1.66], ["W", 1.56, 2.78, -0.01], ["W", -1.61, 2.78, -0.01], ["W", 3.22, -0.07, -0.01], ["W", 1.63, -2.82, -0.01], ["W", -3.27, -0.06, -0.01], ["W", -1.67, -2.84, -0.01], ["S", 3.13, 1.79, 1.54], ["S", 3.13, 1.79, -1.55], ["S", -3.19, 1.8, 1.54], ["S", -3.19, 1.8, -1.55]]}}}, "notes": {"on all the methods": ["Charges from +1 to −3 were calculated, in a supercell of 54 atoms whose images lie 9.5 Å apart. There, at one mean-value k-point, away from Γ, VASP relaxed 41 defect structures with PBEsol, and then, with r²SCAN+rVV10, the best at each charge that the defect held. A relaxation stops, often at its first step in the second functional, once it is predicted to gain under 4 meV more in the first or 8 meV in the second (16 after its first step), and that gain is counted. One that runs out of steps may have up to 50 meV left. The size correction (after Kumagai and Oba) uses a static permittivity of 5.4 to 13.3 by axis. That correction takes the crystal as uniform, and served for the search's comparisons of sites, structures and spins in PBEsol and r²SCAN+rVV10, and for relaxation energies. For the formation energies and levels it was then replaced, in each functional and supercell, by a like correction for a Gaussian charge in a stack of dielectric slabs, one for each layer, with 0.8 Å of vacuum between them and the same overall permittivities. That includes a dipole across the nearest gap between layers, whose size was matched to the far atoms' potentials. None of the tests against measurements used the slabs. Of the structures in PBEsol, 20 began from random distortions, at charges of +1, 0, −1, −2 and −3. Where PBEsol left other forms near the best there, the lowest few were relaxed in r²SCAN+rVV10 too. That stage found no clearly lower state that is counted.", "At a charge of −1 the larger supercell changed the energy by far more than is usual, so the two cells may have relaxed to different structures, and the energies and levels there are less sure.", "Only the nearest neighbours are listed, so longer bonds may be left out.", "Every value leaves out spin–orbit coupling, which in r²SCAN+rVV10 narrows the host's gap by 0.05 eV (4%).", "The host was relaxed with its symmetry kept. On a coarser k-mesh that both codes took, VASP's gap with the supercell's PAW files differs from our DFT code's in HSE06 by +0.033 eV (+2.1%), and in DD-RSH-CAM by +0.042 eV (+2.6%). The conduction-band bottom is set by our DFT code's gap, so depths below it from VASP's cells would change by as much against VASP's own.", "DD-RSH-CAM's share of exact exchange comes from the electronic permittivity in r²SCAN, and wasn't made self-consistent. Fitted to the screening in the random-phase approximation on r²SCAN's bands, its inverse range is 1.40 Å⁻¹.", "The search can still miss a lower structure. In 91 settled defects of a random sample, twelve further random starting structures at each charge that they held lowered the least energy at some Fermi level by over 0.1 eV in 11, in r²SCAN's first supercell. The median of those falls was 0.4 eV (17% of the gap), and the largest 1.9 eV. Counting unstable charges too, 27 of 424 states fell by over 0.1 eV. This record's values include no such further random structures.", "To scale any error here, 0.1 eV is 6.3% of this crystal's gap in HSE06. The tests and other runs of ours that the methods' notes cite mostly used earlier builds of the programs."], "on r²SCAN+rVV10": ["Aligned by the mean electrostatic potential, HSE06's valence-band top lies 0.25 eV below r²SCAN+rVV10's, and its conduction-band bottom 0.19 eV above r²SCAN+rVV10's, whose gap is 1.15 eV with the supercell's settings. Unless it is said below, a deep level stays put while those edges move, so its depth changes by that edge's shift.", "With r²SCAN+rVV10, VASP also relaxed the states that are stable or nearly so in a larger supercell, of 114 atoms whose images lie 13.8 Å apart, and corrected them likewise. That changed their energies by −0.42 eV at 0, −0.55 eV at −1, −0.45 eV at −2 and −0.40 eV at −3. In that cell they and the perfect crystal were last relaxed with four k-points in place of one, which by itself changed their energies by up to 0.05 eV. One more state was run in that cell, but at a charge of +1, a filled level lies too near an empty one there to be sure that it holds its electrons, so its energy is less sure. The results include those changes, while the structures and the relaxation that follows a capture are the first cell's. Any other charge takes the change of the nearest one that was repeated. Counting from the valence-band top, the first cell alone gave (0/−1) at 0.43 eV; (−1/−2) at 1.06 eV; (−2/−3) at 1.56 eV. A still larger cell might move (0/−1) and the formation energy by up to as much again, either way.", "No positive state was found to be stable in the gap (though the crossing (+1/0) lies only 0.04 eV inside the valence band).", "At a charge of 0, with one unpaired electron and 76% of the atoms' spin on five W, it has 6 S at 2.59 to 2.67 Å and 2 W at 3.15 Å, where W had 6 S at 2.41 Å and 2 W at 3.17 Å. At a charge of −1, it has 6 S at 2.63 to 2.68 Å and 2 W at 3.16 Å, where W had 6 S at 2.41 Å and 2 W at 3.17 Å. At a charge of −2, with one unpaired electron and 51% of the atoms' spin on four W, it has 6 S at 2.64 to 2.67 Å and 1 W at 3.19 Å, where W had 6 S at 2.41 Å and 1 W at 3.17 Å.", "At a charge of −2 the defect can capture a hole from the valence-band top, which frees 1.16 eV. The atoms then move, by 1.1 amu^½ Å in mass-weighted distance, and give 0.05 eV to phonons, so the emission peaks at 1.11 eV. They relax too little within the cell for the phonons' energy to be told from noise, but by a classical estimate the band is 0.12 eV wide at half its height at 300 K. As it came, that energy is 35 meV, for a Huang–Rhys factor of 1.4, which is only for information. The two states' parabolas cross 6.1 eV up, which is the classical barrier to capture without light. Any error in HSE06's gap passes into these energies. With so little relaxation the barrier can't be told from noise either. In our tests of an earlier version of this method in GaN, emission peaks were 0.15 to 0.9 eV too low, or 4 to 26% of its gap.", "Each layer's mean position in its plane was held, since in a supercell one defect can make whole layers slide, as it couldn't in a large crystal. The spin isn't settled, since in the first supercell, with two unpaired electrons the charge of −1 lies only about 0.12 eV higher than with none. Spin–orbit coupling is left out, and could move a level in the 6p shell of Bi by half an eV or more, though hardly one in its 6s shell. No sure result came of the search for a distortion that traps a hole at a charge of −1, so a lower state at a charge of 0 may have been missed.", "These further numbers aren't settled. At a charge of 0 the search for a trapped hole found one that is bound by 0.31 eV, but only 11% of it lies on its leading atom. The distortion that traps the hole costs 0.04 eV, so that its light would peak at 1.22 eV.", "The chemical potentials rest on energies at 0 K in r²SCAN+rVV10, by our DFT code, of the elements, the host and any competing phases, each relaxed within its symmetry and searched for lower magnetic states in small cells. Those phases were picked from lists of known and predicted crystals by earlier calculations and learned potentials' estimates, so one may have been missed. Unmeasured cells that seem to be only the host with a little of the guest weren't counted."], "on HSE06": ["Our DFT code then relaxed the perfect cell and seven of the defect's structures in HSE06, on the same lattice but without dispersion forces. The perfect cell's atoms moved by up to 0.01 Å, which gained 0.04 eV, and the defect's structures were given the same moves beforehand. The valence-band top and the gap of 1.59 eV are HSE06's by our DFT code for the crystal's own cell, whose atoms were relaxed likewise, but on a k-mesh and with its symmetry kept. That widened the gap by 0.01 eV.", "At each structure's end our DFT code searched for a lower electronic state, with the net spin free. The atoms were held in that search, so it can miss a state that is lower only once they have moved. For the states that count it found none more than 0.03 eV lower.", "With r²SCAN+rVV10, VASP also relaxed the states that are stable or nearly so in a larger supercell, of 114 atoms whose images lie 13.8 Å apart, and corrected them likewise. That changed their energies by −0.42 eV at 0, −0.55 eV at −1, −0.45 eV at −2 and −0.40 eV at −3. In that cell they and the perfect crystal were last relaxed with four k-points in place of one, which by itself changed their energies by up to 0.05 eV. One more state was run in that cell, but at a charge of +1, a filled level lies too near an empty one there to be sure that it holds its electrons, so its energy is less sure. HSE06 wasn't run in that cell, and its energies at those charges are given the same changes. A still larger cell might move a level by up to as much again, either way. Any other charge takes the change of the nearest one that was repeated.", "As the Fermi level rises through the gap, the defect's charge goes from 0 to −1, then −2, then −3. (0/−1) lies 0.18 eV above the valence-band top and 1.41 eV below the conduction-band bottom. (−1/−2) lies 1.07 eV above the valence-band top and 0.52 eV below the conduction-band bottom. (−2/−3) lies 1.51 eV above the valence-band top and 0.08 eV below the conduction-band bottom. No positive state was found to be stable in the gap (though the crossing (+1/0) lies only 0.19 eV inside the valence band).", "Counting from the valence-band top, the study from r²SCAN+rVV10's energies, in HSE06's gap of 1.58 eV on r²SCAN's structure, has (0/−1) at 0.30 eV; (−1/−2) at 1.16 eV.", "At a charge of 0, with one unpaired electron and 62% of the atoms' spin on four W, it has 6 S at 2.58 to 2.66 Å and 2 W at 3.14 Å, where W had 6 S at 2.40 Å and 2 W at 3.17 Å. At a charge of −1, it has 6 S at 2.60 to 2.67 Å and 2 W at 3.15 Å, where W had 6 S at 2.40 Å and 2 W at 3.17 Å. At a charge of −2, with one unpaired electron and 59% of the atoms' spin on two W and four S, it has 6 S at 2.63 to 2.67 Å and 1 W at 3.18 Å, where W had 6 S at 2.40 Å and 1 W at 3.17 Å. At a charge of −3, it has 6 S at 2.66 Å and 2 W at 3.23 Å, where W had 6 S at 2.40 Å and 2 W at 3.17 Å.", "The defect's own relaxation in HSE06 gained 0.01 eV at +1, 0.01 eV at 0, 0.01 eV at −1, 0.01 eV at −2 and 0.01 eV at −3.", "At a charge of −2 the defect can capture a hole from the valence-band top, which frees 1.07 eV. The atoms then move, by 1.1 amu^½ Å in mass-weighted distance, and give 0.07 eV to phonons, so the emission peaks at 1.00 eV. They relax too little within the cell for the phonons' energy to be told from noise, but by a classical estimate the band is 0.14 eV wide at half its height at 300 K. As it came, that energy is 36 meV, for a Huang–Rhys factor of 1.8, which is only for information. The two states' parabolas cross 3.8 eV up, which is the classical barrier to capture without light. Any error in HSE06's gap passes into these energies. With so little relaxation the barrier can't be told from noise either. This hybrid's light, as it's calculated here, wasn't checked against measurement.", "Each layer's mean position in its plane was held, since in a supercell one defect can make whole layers slide, as it couldn't in a large crystal. Spin–orbit coupling is left out, and could move a level in the 6p shell of Bi by half an eV or more, though hardly one in its 6s shell. That near the conduction-band bottom, and at so high a charge, (−2/−3) may not lie in the gap at all, given the error of the correction for the cell's size. No sure result came of the search for a distortion that traps a hole at a charge of −1, so a lower state at a charge of 0 may have been missed."], "on DD-RSH-CAM": ["Our DFT code then relaxed the perfect cell and seven of the defect's structures in DD-RSH-CAM, on the same lattice but without dispersion forces. The perfect cell's atoms moved by up to 0.01 Å, which gained 0.03 eV, and the defect's structures were given the same moves beforehand. The valence-band top and the gap of 1.62 eV are DD-RSH-CAM's by our DFT code for the crystal's own cell, whose atoms were relaxed likewise, but on a k-mesh and with its symmetry kept. That widened the gap by 0.01 eV. DD-RSH-CAM's share of exact exchange falls from 100% at short range to 9% at long range, which is the inverse of the crystal's electronic permittivity, and is half way between at 0.3 Å. Where a band edge is made of d levels whose shell isn't full, DD-RSH-CAM's gap can be far too wide: by 1 to 3 eV in the monoxides from MnO to NiO (Liu et al., 2020, J. Phys.: Condens. Matter 32, 015502). In our tests it is 0.7 eV too wide in TiO₂, whose shell is empty, and in LiCoO₂, whose cobalt has no moment, it is 6.5 eV where HSE06 gives 4.2.", "At each structure's end our DFT code searched for a lower electronic state, with the net spin free. The atoms were held in that search, so it can miss a state that is lower only once they have moved. For the states that count it found none more than 0.03 eV lower.", "With r²SCAN+rVV10, VASP also relaxed the states that are stable or nearly so in a larger supercell, of 114 atoms whose images lie 13.8 Å apart, and corrected them likewise. That changed their energies by −0.42 eV at 0, −0.55 eV at −1, −0.45 eV at −2 and −0.40 eV at −3. In that cell they and the perfect crystal were last relaxed with four k-points in place of one, which by itself changed their energies by up to 0.05 eV. One more state was run in that cell, but at a charge of +1, a filled level lies too near an empty one there to be sure that it holds its electrons, so its energy is less sure. DD-RSH-CAM wasn't run in that cell, and its energies at those charges are given the same changes. A still larger cell might move a level by up to as much again, either way. Any other charge takes the change of the nearest one that was repeated.", "As the Fermi level rises through the gap, the defect's charge goes from 0 to −1, then −2, then −3. (0/−1) lies 0.24 eV above the valence-band top and 1.37 eV below the conduction-band bottom. (−1/−2) lies 1.12 eV above the valence-band top and 0.50 eV below the conduction-band bottom. (−2/−3) lies 1.56 eV above the valence-band top and 0.06 eV below the conduction-band bottom. No positive state was found to be stable in the gap (though the crossing (+1/0) lies only 0.11 eV inside the valence band).", "Counting from the valence-band top, the study from r²SCAN+rVV10's energies, in HSE06's gap of 1.6 eV, has (0/−1) at 0.30 eV; (−1/−2) at 1.16 eV. That puts (0/−1) 1.28 eV and (−1/−2) 0.42 eV below HSE06's conduction-band bottom.", "At a charge of 0, with one unpaired electron and 61% of the atoms' spin on four W, it has 6 S at 2.58 to 2.66 Å and 2 W at 3.14 Å, where W had 6 S at 2.40 Å and 2 W at 3.17 Å. At a charge of −1, it has 6 S at 2.61 to 2.66 Å and 2 W at 3.15 Å, where W had 6 S at 2.40 Å and 2 W at 3.17 Å. At a charge of −2, with one unpaired electron and 63% of the atoms' spin on three W and four S, it has 6 S at 2.63 to 2.67 Å and 1 W at 3.19 Å, where W had 6 S at 2.40 Å and 1 W at 3.17 Å. At a charge of −3, it has 6 S at 2.66 Å and 4 W at 3.24 Å, where W had 6 S at 2.40 Å and 4 W at 3.17 Å.", "The defect's own relaxation in DD-RSH-CAM gained 0.01 eV at +1, 0.01 eV at 0, 0.01 eV at −1, 0.00 eV at −2 and 0.00 eV at −3.", "At a charge of −2 the defect can capture a hole from the valence-band top, which frees 1.12 eV. The atoms then move, by 1.1 amu^½ Å in mass-weighted distance, and give 0.06 eV to phonons, so the emission peaks at 1.06 eV. They relax too little within the cell for the phonons' energy to be told from noise, but by a classical estimate the band is 0.13 eV wide at half its height at 300 K. As it came, that energy is 37 meV, for a Huang–Rhys factor of 1.7, which is only for information. The two states' parabolas cross 4.5 eV up, which is the classical barrier to capture without light. Any error in DD-RSH-CAM's gap passes into these energies. With so little relaxation the barrier can't be told from noise either. This hybrid's light, as it's calculated here, wasn't checked against measurement.", "Each layer's mean position in its plane was held, since in a supercell one defect can make whole layers slide, as it couldn't in a large crystal. Spin–orbit coupling is left out, and could move a level in the 6p shell of Bi by half an eV or more, though hardly one in its 6s shell. That near the conduction-band bottom, and at so high a charge, (−2/−3) may not lie in the gap at all, given the error of the correction for the cell's size. No sure result came of the search for a distortion that traps a hole at a charge of −1, so a lower state at a charge of 0 may have been missed."]}, "run_times": ["HSE06 single point, with a search for lower states, in our DFT code, 2 runs (54 atoms): 101 to 169 s each on 8 vCPUs (AMD EPYC).", "HSE06 relaxation, with a search for lower states, in our DFT code (54 atoms): 97 s on 8 vCPUs (AMD EPYC).", "HSE06 band edges of the host in our DFT code (6 atoms): 5 s on 16 vCPUs (AMD EPYC).", "HSE06 relaxation of the host's own cell in our DFT code (6 atoms): 15 s on 8 vCPUs (AMD EPYC).", "HSE06 band edges of the host in our DFT code (6 atoms): 19 s on 8 vCPUs (AMD EPYC).", "HSE06 relaxation, with a search for lower states, in our DFT code, 7 runs (54 atoms): 16 to 43 s each on one H200.", "DD-RSH-CAM single point, with a search for lower states, in our DFT code (54 atoms): 373 s on 8 vCPUs (AMD EPYC).", "DD-RSH-CAM relaxation, with a search for lower states, in our DFT code (54 atoms): 121 s on 8 vCPUs (AMD EPYC).", "DD-RSH-CAM band edges of the host in our DFT code (6 atoms): 8 s on 16 vCPUs (AMD EPYC).", "DD-RSH-CAM relaxation of the host's own cell in our DFT code (6 atoms): 13 s on 8 vCPUs (AMD EPYC).", "DD-RSH-CAM band edges of the host in our DFT code (6 atoms): 12 s on 8 vCPUs (AMD EPYC).", "DD-RSH-CAM relaxation, with a search for lower states, in our DFT code, 7 runs (54 atoms): 24 to 69 s each on one H200.", "DD-RSH-CAM single point, with a search for lower states, in our DFT code (54 atoms): 13 s on one H100.", "HSE06 single point of a reference in our DFT code, 2 runs (1 to 2 atoms): 14 to 69 s each on 8 vCPUs (AMD EPYC, Intel Xeon).", "r²SCAN+rVV10 single point, with a search for lower states, in our DFT code, 4 runs (54 atoms): 24 to 249 s each on 8 vCPUs (AMD EPYC, Intel Xeon).", "r²SCAN+rVV10 single point of a reference in our DFT code, 2 runs (1 to 2 atoms): 5 to 6 s each on 8 vCPUs (Intel Xeon).", "G₀W₀ of the host in our DFT code (6 atoms): 26 s on 16 vCPUs (Intel Xeon).", "G₀W₀ of a doped supercell in our DFT code (54 atoms): 152 s on 16 vCPUs (Intel Xeon)."]}